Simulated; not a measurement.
{"formula": "WO3", "space_group": "Cmcm", "property": "Seebeck coefficient against doping and temperature", "of": {"carriers": "electrons"}, "method": {"name": "Boltzmann equation at a constant relaxation time, on r²SCAN's bands with spin–orbit coupling", "program": "The DFT code and BoltzTraP2 26.3.1", "known_error": "In our only tests with gaps over 1 eV in r²SCAN, on three oxides and TiCoSb, whose gaps reach 2.2 eV, it fell short of all 14 measured coefficients, typically by a third."}, "notes": ["BoltzTraP2 interpolated the bands from 488 k-points that symmetry leaves distinct, and misses further points near the edges by about 1 meV.", "Each mass is that of one parabolic band with as many electrons and the same conductivity or Seebeck coefficient.", "The values without an axis are for grains of all orientations side by side.", "While one sign of carrier conducts, the coefficient depends on how the relaxation time changes with energy, and not on its length. The second set of values has scattering in proportion to the density of states, which in doped crystals missed measurements by more, nearly always falling short, and sometimes had the wrong sign.", "Doping only moves the Fermi level in the static crystal's bands, which is crude at 10²¹ per cm³. Phonon drag and polarons are left out, and whether the crystal can be so doped or so heated isn't calculated.", "The remaining notes are on the crystal's structure and ground state.", "The gap in r²SCAN is typically 20 to 30% too narrow, by our tests.", "With spin–orbit coupling a gap in r²SCAN is usually too narrow, so it needn't be nearer the real one than the gap without."], "caution": "Some of these results are doubtful; see the notes after them.", "structure": {"cell": {"a": 5.469, "b": 5.505, "c": 7.431}, "sites": [["W", "4c", 0, 0.0637, 0.25], ["O", "4a", 0, 0, 0], ["O", "8g", 0.2526, 0.7699, 0.25]], "relaxed_in": "r²SCAN", "starting_structure": "a calculated one from the Materials Project"}, "values": {"net_doping_per_cm3": [1e+18, 1e+19, 1e+20, 1e+21], "seebeck_coefficient_microvolt_per_K": {"300 K": [-425, -240, -132, -42], "600 K": [-590, -396, -228, -80], "900 K": [-668, -471, -282, -110]}, "seebeck_coefficient_with_scattering_by_density_of_states_microvolt_per_K": {"300 K": [-344, -158, -30, -34], "600 K": [-461, -267, -111, -62], "900 K": [-549, -354, -181, -83]}, "seebeck_coefficient_by_axis_microvolt_per_K": {"a": {"300 K": [-417, -232, -133, -43], "600 K": [-589, -396, -230, -81], "900 K": [-670, -473, -285, -112]}, "b": {"300 K": [-420, -236, -137, -43], "600 K": [-594, -401, -234, -82], "900 K": [-674, -477, -288, -113]}, "c": {"300 K": [-430, -244, -131, -42], "600 K": [-590, -396, -225, -79], "900 K": [-666, -468, -279, -108]}}, "conductivity_over_relaxation_time_1e18_per_ohm_m_s": {"300 K": [0.062, 0.61, 5.6, 54], "600 K": [0.057, 0.57, 5.6, 53], "900 K": [0.055, 0.55, 5.4, 52]}, "conductivity_over_relaxation_time_by_axis_1e18_per_ohm_m_s": {"a": {"300 K": [0.036, 0.34, 3.0, 30], "600 K": [0.032, 0.31, 3.0, 30], "900 K": [0.03, 0.3, 3.0, 29]}, "b": {"300 K": [0.034, 0.33, 2.9, 31], "600 K": [0.031, 0.31, 3.1, 31], "900 K": [0.031, 0.31, 3.1, 30]}, "c": {"300 K": [0.12, 1.1, 11, 100], "600 K": [0.11, 1.1, 11, 98], "900 K": [0.1, 1.0, 10, 95]}}, "undoped_seebeck_coefficient_microvolt_per_K": {"900 K": -592}, "undoped_seebeck_coefficient_with_scattering_by_density_of_states_microvolt_per_K": {"900 K": -953}, "undoped_seebeck_coefficient_by_axis_microvolt_per_K": {"a": {"900 K": -359}, "b": {"900 K": -332}, "c": {"900 K": -776}}, "undoped_conductivity_over_relaxation_time_1e18_per_ohm_m_s": {"900 K": 0.00033}, "undoped_conductivity_over_relaxation_time_by_axis_1e18_per_ohm_m_s": {"a": {"900 K": 0.00021}, "b": {"900 K": 0.00021}, "c": {"900 K": 0.00057}}, "undoped_carriers_of_each_sign_per_cm3": {"900 K": 4700000000000000.0}, "fermi_level_above_the_conduction_band_bottom_eV": {"300 K": [-0.06, 0.01, 0.11, 0.31], "600 K": [-0.19, -0.07, 0.07, 0.3], "900 K": [-0.36, -0.18, 0.01, 0.29]}, "conductivity_mass_in_electron_masses": {"300 K": [0.46, 0.47, 0.5, 0.52], "600 K": [0.49, 0.49, 0.51, 0.53], "900 K": [0.51, 0.51, 0.52, 0.55]}, "seebeck_mass_in_electron_masses": {"300 K": [0.59, 0.63, 1.1, 1.4], "600 K": [1.1, 1.1, 1.3, 1.4], "900 K": [1.3, 1.3, 1.4, 1.3]}, "highest_power_factor_over_relaxation_time_1e10_W_per_m_K2_s": {"300 K": 18, "600 K": 43, "900 K": 68}, "doping_at_that_power_factor_per_cm3": {"300 K": 4e+20, "600 K": 4e+20, "900 K": 6e+20}, "seebeck_coefficient_at_that_power_factor_microvolt_per_K": {"300 K": -94, "600 K": -135, "900 K": -151}, "with_a_coefficient_of_at_least_100_microvolt_per_K": {"highest_power_factor_over_relaxation_time_1e10_W_per_m_K2_s": {"300 K": 17}, "doping_at_that_power_factor_per_cm3": {"300 K": 3e+20}, "seebeck_coefficient_at_that_power_factor_microvolt_per_K": {"300 K": -101}}, "gap_of_these_bands_eV": 1.76}, "ground_state": {"method": "r²SCAN", "program": "dft", "energy_above_hull_meV_per_atom": 0, "magnetic_order": "none"}, "notes_on_the_results": {"notes": ["The bands have a gap of 1.76 eV, against a gap of 1.90 eV without spin–orbit coupling.", "Within 0.3 eV of their bottom, the conduction bands have minima at Γ (one valley).", "The undoped values hang on the gap, and the coefficient above all on the assumption that electrons and holes have the same relaxation time. At 900 K they hold only for a perfect crystal, since a real one's defects can outnumber so few carriers. At 900 K the coefficient can be tens of μV/K off, since the sums count no state over 18 kT from the Fermi level. At 300 and 600 K the gap is too wide for the sums to give them.", "The highest power factor is sought among the dopings of 10¹⁷ to 10²¹ per cm³ that give the coefficient the carriers' own sign, and leave the Fermi level within 0.5 eV of the gap. At 300 K its coefficient is under 100 μV/K in size, so the carriers' own conduction of heat would leave a poor thermoelectric."]}, "run_times": {"this_property": ["r²SCAN+SOC single point with band energies, 3 runs (8 atoms, 72 k-points): from 8 s (bands at 80 k-points) to 20 s (bands at 291 k-points) on 16 vCPUs (AMD EPYC), summing to 42 s.", "BoltzTraP2, band interpolation and Boltzmann transport (8 atoms, 9 bands, 488 irreducible k-points): 10 s on 4 vCPUs (AMD EPYC).", "BoltzTraP2, band interpolation and search for valleys (8 atoms, 9 bands, 488 irreducible k-points): 6 s on 4 vCPUs (AMD EPYC).", "Together these used 12 vCPU-minutes."]}}